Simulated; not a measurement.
{"formula": "Pt3Se2", "space_group": "R32", "property": "electric field gradients and quadrupole couplings", "method": {"name": "r²SCAN", "program": "dft", "known_error": "In our tests on 74 crystals, 83 quadrupole couplings of various elements lay typically 10% from the measured ones, and within 25% four times in five, though small ones can be far off."}, "notes": ["The gradients are for atoms at rest. Vzz is the tensor's principal value of largest size.", "Spin–orbit coupling is left out, which can move the gradients at and beside Pt. In our tests it moved some heavy elements' by next to nothing, and Bi's in Bi₂Se₃ by over half."], "structure": {"cell": {"a": 6.442, "c": 7.856}, "sites": [["Pt", "9d", 0.2488, 0, 0], ["Se", "6c", 0, 0, 0.2644]], "relaxed_in": "r²SCAN", "starting_structure": "a calculated one from the Alexandria database"}, "values": {"sites": {"Pt": {"Vzz_1e21_V_per_m2": null}, "Se": {"Vzz_1e21_V_per_m2": 3.67, "asymmetry": 0.0, "Vzz_axis": "along c"}}}, "ground_state": {"method": "r²SCAN", "program": "dft", "energy_above_hull_meV_per_atom": 242, "magnetic_order": "none"}, "notes_on_the_results": {"notes": ["In 10²¹ V/m², Vzz comes out as +3.5 (asymmetry 0.58) at Pt. That isn't given as a value, since it's what is left of large parts that cancel, on which our codes have disagreed.", "By Löwdin's projections, Se's p orbital along the axis of Vzz holds 1.39 electrons, and the two across it 1.42 each on average. These counts move charge from anions to cations, so they compare only between sites with like neighbours, and to about 0.03 electron. In our tests an imbalance of under 0.2 electron followed the gradient poorly."]}, "run_times": {"this_property": ["r²SCAN single point with electric field gradients (5 atoms, 4,394 k-points): 19 s on 16 vCPUs (AMD EPYC).", "r²SCAN single point with electric field gradients (5 atoms, 2,048 k-points): 33 s on 4 vCPUs (AMD EPYC).", "r²SCAN single point (5 atoms, 1,024 k-points): 28 s on 4 vCPUs (AMD EPYC).", "Together these used 9.1 vCPU-minutes."]}}